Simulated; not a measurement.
{"formula": "Sr6AsP3", "space_group": "P2_1/c", "property": "relaxed structure and formation energy", "method": {"name": "r²SCAN+rVV10", "program": "dft", "known_error": "On compounds with a large volume per atom in our tests, it missed measured formation enthalpies by 0.06 eV per atom and volumes by 1.7% on average. Its competing phases and elements may have used one too. Put on one zero, their energies agreed within 0.13 meV per atom in nine of ten, but about one magnetic run in fifty ended in another state."}, "notes": ["A learned potential took the relaxation's first steps, and DFT finished it. No distortion of lower symmetry was looked for, except any that an order of spins or orbitals brings, so the crystal may be unstable against one.", "The hull is built from a list of measured and predicted phases of these elements, in the same method. Most of those were relaxed by a learned potential and then loosely by DFT, which in a few left the potential's cell as it was.", "A label such as Sr1 counts that element's sites, in the structure's order.", "Our list of phases has no other structure of this formula, so none was compared.", "The gap in r²SCAN+rVV10 is typically 20 to 30% too narrow, by our tests."], "values": {"formation_energy_eV_per_atom": -1.229, "energy_above_hull_meV_per_atom": 64, "cohesive_energy_eV_per_atom": 3.77, "band_gap_eV": 1.34, "gap_is_direct": true, "least_direct_gap_eV": 1.34, "density_g_per_cm3": 3.43, "volume_Å3_per_atom": 33.57, "magnetic_order": "none", "dimensions_of_bonding": 3, "is_polar": false, "nearest_neighbours_Å": {"Sr–P": 2.95, "Sr–As": 2.98}, "neighbours": {"Sr1": "1 As at 3.04 Å and 3 P (1 at 3.06 and 2 at 3.08 Å) [SrAsP₃, with angles of 88 to 140°]", "Sr2": "3 P (1 at 2.95, 1 at 3.09 and 1 at 3.30 Å) and 1 As at 3.11 Å [SrP₃As, with angles of 86 to 132°]", "Sr3": "4 P (2 at 2.95 to 3.01 and 2 at 3.48 to 3.89 Å), 1 As at 2.98 Å and 2 Sr at 3.81 and 3.82 Å", "As": "6 Sr (2 at 2.98, 2 at 3.04 and 2 at 3.11 Å)", "P1": "6 Sr (4 at 2.95 and 2 at 3.08 Å)", "P2": "7 Sr at 3.01 to 3.89 Å"}, "lowest_mixture_of_other_formulas": [{"formula": "Sr3P2", "space_group": "I-42d", "share_of_atoms": 0.75, "formation_energy_eV_per_atom": -1.271, "structure_is_from": "the Materials Project"}, {"formula": "Sr3As2", "space_group": "Pnma", "share_of_atoms": 0.25, "formation_energy_eV_per_atom": -1.357, "structure_is_by_analogy": true}], "energy_above_that_mixture_meV_per_atom": 64}, "structure": {"cell": {"a": 7.652, "b": 8.015, "c": 13.139, "beta": 123.58}, "sites": [["Sr", "4e", 0.0989, 0.0869, 0.2518], ["Sr", "4e", 0.292, 0.6891, 0.0975], ["Sr", "4e", 0.3856, 0.1765, 0.0541], ["As", "2a", 0, 0, 0], ["P", "2d", 0.5, 0, 0.5], ["P", "4e", 0.2889, 0.0697, 0.7706]], "relaxed_in": "r²SCAN+rVV10", "before_relaxation": {"source": "a calculated one from the Alexandria database", "space_group": "P2_1/c", "cell": {"a": 7.708, "b": 8.039, "c": 13.285, "beta": 123.4}, "sites": [["Sr", "4e", 0.1001, 0.0864, 0.2515], ["Sr", "4e", 0.2974, 0.6886, 0.1012], ["Sr", "4e", 0.3853, 0.1744, 0.05], ["As", "2a", 0, 0, 0], ["P", "2d", 0.5, 0, 0.5], ["P", "4e", 0.2902, 0.0681, 0.7742]]}}, "notes_on_the_results": {"notes": ["Through its 1 As and 3 P, Sr1 shares edges with 4 Sr, and corners with 14 Sr (Sr–As/P–Sr 87 to 180°). Through its 1 As and 3 P, Sr2 shares edges with 5 Sr, and corners with 12 Sr (Sr–As/P–Sr 87 to 180°). Through its 1 As and 4 P, Sr3 shares edges with 8 Sr, and corners with 12 Sr (Sr–As/P–Sr 96 to 180°).", "The formation energy is relative to fcc Sr (ferromagnetic in r²SCAN+rVV10, unlike the real metal; the moments lower that metal by about 8 meV per Sr atom), grey As and black P (measured enthalpies usually start from red P or else from white P, which lies higher).", "No moments survive from a start with parallel spins.", "The band gap is direct, at Γ."]}, "run_times": {"relaxation_and_ground_state": ["The learned potential PET-MAD, first guess at the structure, which DFT may not use (20 atoms): 10 s on 4 vCPUs (Intel Xeon).", "r²SCAN+rVV10 single point, 2 runs (20 atoms): 12 s (18 k-points, spin-polarised) and 13 s (60 k-points) on 16 vCPUs (AMD EPYC).", "r²SCAN+rVV10 relaxation (20 atoms, 18 k-points, 5 steps): 12 s on 16 vCPUs (AMD EPYC).", "r²SCAN+rVV10 single point with band energies, 2 runs (20 atoms, 18 k-points): 8 s (bands at 10 k-points) and 16 s (bands at 68 k-points) on 16 vCPUs (AMD EPYC).", "Together these used 17 vCPU-minutes."]}}